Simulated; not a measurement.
{"fragment": "N", "formula": "N", "covered_by": "chd*, 3 in the cell, or 1.9 a nm²", "abbreviations": {"chd": "1,3-cyclohexadiene, C6H8"}, "face": "Ru(0001)", "about": "Part of a network of reactions for the thermal atomic layer deposition of Ru on itself. The slab was cut from the crystal at rev-vdW-DF2's lattice (a = 2.711, c = 4.276 Å), and is 6.4 Å thick, with its lowest 50% of atoms held. In rev-vdW-DF2's tests of this slab with Cl, CO and an adatom, a finer k-mesh than the energies' moved an energy of adsorption by up to 0.01 eV (0.5%), a wider cell (where the site was the same) by 0.01 eV (0.6%), and more held layers by 0.07 eV (3.3%), where the percentages are of those energies' mean size.", "method": "Plane-wave PAW DFT in our DFT code. rev-vdW-DF2 made the structures and vibrations, from starts that learned potentials proposed, and r²SCAN+rVV10, optB88-vdW and RPBE are single points on those structures. optB88-vdW is close kin to rev-vdW-DF2, so their agreement shows little. RPBE has no dispersion, so it binds large fragments too weakly, to the slab and to each other. A star marks what is adsorbed. Energies are electronic, with no zero-point energy unless they say so. PET-MAD ran with D3 dispersion. The slab is Ru100, with its lowest 50 atoms held, in a cell of 1.59 nm² by 22.5 Å, with a dipole correction. Its k-mesh is 2×2 shifted for structures and 3×3 shifted for energies, which are extrapolated from a Gaussian smearing of 0.2 eV. Each energy had a search for lower electronic states. rev-vdW-DF2's also tested for a magnet, and the other methods have spin only where it found one. In a bond or a structure the slab's atoms are marked (s) and the layer's (l), and z is from the slab's highest atom under the layer alone. Atoms count as bonded within 1.22 times the sum of their covalent radii plus 0.1 Å, and hollows of different stacking aren't told apart. Wavenumbers are with the slab held still, so by the reduced mass the stretch of a bond to one of its atoms is too low, by up to about half where that atom is much the lighter. The layer is held still too, so the stretch of a heavy atom's bond to one of its light atoms can be several times too low. The layer's copies are spectators, and whatever the equation names is added to them. Every structure has that same count, which stay whole on the slab but are arranged anew, and its energy is taken against the layer alone, as its own search arranged it, which needn't be the lowest way. What is added can squeeze the spectators into the rest of a small cell, which can cost more than on a wide face at this coverage. Only a metal atom that is added, bare or in a complex, may bond to spectators, and not if one of its ligands is their like. Any other bond to one counts as another species, and so as another step. Whether such a layer would form, or last at a process's temperature, isn't tested here.", "the_layer_alone_in_rev-vdW-DF2": {"copies_by_their_bonds": {"C to 1 Ru (×3); C to 2 Ru; H to 1 Ru": 3}}, "known_errors": ["Against 9 binding energies of H, O and small molecules on Ru, Rh and Ir, derived from measurements, the mean absolute error was 0.33 eV (29% of the mean size) in rev-vdW-DF2, 0.49 (43%) in r²SCAN+rVV10, 0.33 (29%) in optB88-vdW and 0.29 (25%) in RPBE. In rev-vdW-DF2, all of them were too strong. RPBE's error is mostly that of NH₃ and two alkanes, which it binds too weakly or not at all. In rev-vdW-DF2, 7 differences between them of over 0.2 eV (0.61 on average) were 25% off, and 100% had the right sign. So rev-vdW-DF2 missed our pass mark (0.2 eV and 25%, with differences under 50% off and 85% right in sign). Trends between faces are barely tested. No measured case had a halogen, a precursor or a large ligand, or was on Mo or a compound.", "That check is of clean faces. Among spectators only two values were checked, water's binding among O on Ru and CO's barrier to burning among O on Rh (with 0.44 of a layer, against the measured 0.5), and the mean absolute error was 0.18 eV (20% of the mean size) in rev-vdW-DF2, 0.33 (37%) in r²SCAN+rVV10, 0.18 (21%) in optB88-vdW and 0.27 (30%) in RPBE. These are too few for a pass.", "A lower arrangement may exist. A fragment that is no step's reactant has seldom had such a start.", "Of 161 random states and tops on covered faces, a search twice as long from another seed found one lower by over 0.1 eV for 29 (18%), by 1.12 eV at most, and only a higher one for 25. It found one for 1 of the 2 that had none.", "In 14 random cases with no spin in the narrower cells, VASP's r²SCAN+rVV10 gave the saddles' heights over their two ends within 0.008 eV of this program's on average (1.0% of their mean size), and 0.04 eV at worst."], "search": "The learned potential PET-MAD relaxed 73 starts, and then 32 changes to the lowest. Some were set aside, as a spectator broke up (8 starts); it bonded to a spectator (4 starts). Another learned potential relaxed the lowest again. DFT relaxed 5 of the proposed structures. The given state is from one that PET-MAD relaxed from a like case's state.", "reaction": "NH3(g) → N* + 1.5 H2(g)", "its_energy_eV": {"covered": {"rev-vdW-DF2": -0.44, "r²SCAN+rVV10": -0.4, "optB88-vdW": -0.46, "RPBE": 0.09, "range": "0.55 eV, 158% of their mean size (0.06 eV without RPBE)", "signs": "differ, but only by RPBE's"}, "clean": {"rev-vdW-DF2": -0.37, "r²SCAN+rVV10": -0.38, "optB88-vdW": -0.38, "RPBE": 0.05}}, "rise_from_the_clean_face_eV": {"rev-vdW-DF2": -0.07, "r²SCAN+rVV10": -0.02, "optB88-vdW": -0.08, "RPBE": 0.04, "range": "0.12 eV, of values near zero (0.06 eV without RPBE)", "signs": "differ, but only by RPBE's"}, "in_rev-vdW-DF2": {"bonded": "N to 3 Ru", "bonded_on_the_clean_face": "N to 3 Ru", "bonds_to_the_slab_Å": {"N1–Ru(s)": [1.92, 1.92, 1.93]}, "bader_charge_e": -0.9, "work_function_eV": {"the_layer_alone": 3.68, "with_it": 3.82}, "wavenumbers_cm-1": "473 499 543", "to_the_nearest_spectators_Å": ["N1–H(l) 2.50", "N1–H(l) 2.70", "N1–H(l) 5.30"], "structure_Å": "N1 0.00 0.00 0.91; Ru(s) -1.42 -0.81 -0.09; Ru(s) 1.42 -0.82 -0.11; Ru(s) -0.02 1.64 -0.09; H(l) 0.02 -2.03 2.36; H(l) 2.27 0.29 2.35; H(l) -4.46 -2.44 2.43"}, "notes": ["Some of the clean face's values are from a cell of another width."], "run_times": ["a search for a fragment's layers with the learned potential PET-MAD (226 atoms): 4,389 s on 16 vCPUs (AMD EPYC).", "anneals by molecular dynamics, and relaxations with a learned potential, and not DFT (142 atoms): 111 s on one shared H100.", "relaxations with a learned potential, and not DFT, 2 runs (142 to 143 atoms): 1 s each on one shared H100.", "rev-vdW-DF2 relaxation of a slab in our DFT code, 9 runs (142 to 143 atoms): 197 to 391 s each on 16 vCPUs (AMD EPYC, Intel Xeon).", "rev-vdW-DF2 single point on a slab in our DFT code, with a search for lower electronic states, 4 runs (142 to 143 atoms): 122 to 1,234 s each on 16 vCPUs (AMD EPYC, Intel Xeon).", "a search for a fragment's poses with the learned potential PET-MAD (101 atoms): 87 s on 16 vCPUs (Intel Xeon).", "a search for a fragment's poses among spectators with the learned potential PET-MAD (143 atoms): 523 s on 16 vCPUs (AMD EPYC).", "r²SCAN+rVV10 single point on a slab in our DFT code, with a search for lower electronic states, 2 runs (142 to 143 atoms): 384 to 892 s each on 16 vCPUs (AMD EPYC, AMD EPYC 9755).", "optB88-vdW single point on a slab in our DFT code, with a search for lower electronic states, 2 runs (142 to 143 atoms): 143 to 275 s each on 16 vCPUs (AMD EPYC 9755, Intel Xeon).", "RPBE single point on a slab in our DFT code, with a search for lower electronic states, 2 runs (142 to 143 atoms): 170 to 211 s each on 16 vCPUs (AMD EPYC 9755, Intel Xeon).", "rev-vdW-DF2 force constants of an adsorbate by finite differences in our DFT code (143 atoms): 432 s on 16 vCPUs (AMD EPYC 9755)."]}